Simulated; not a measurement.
{"formula": "SrBiMn2O6", "space_group": "Cm", "property": "plasma frequency and Fermi velocity", "method": {"name": "r²SCAN+U (U = 1.7 eV on Mn)", "program": "The DFT code and BoltzTraP2 26.3.1", "known_error": "In our tests on 28 metals, its plasma frequencies missed the measured ones by 13% in the median and were mostly too high, most of all in the magnets Fe and FeSn, at 1.7 and 2.6 times the measured."}, "notes": ["BoltzTraP2 interpolated the bands from 868 irreducible k-points. The sums over the Fermi surface are at 300 K, without spin–orbit coupling. The plasma frequency is Drude's, unscreened. All electrons are taken to have one mean free path λ, which isn't calculated. Correlations that make electrons heavier are left out.", "These figures depend on the U, and this method can leave a real Mott insulator metallic.", "These are the figures of the magnetic order that is given, and can change much with that order.", "The remaining notes are on the crystal's structure and ground state.", "r²SCAN+U can choose the wrong magnetic order, or give one to a crystal that really has none."], "caution": "The crystal's structure or ground state is in some doubt; see the notes after the results.", "values": {"plasma_frequency_eV": 3.12, "rms_fermi_velocity_1e5_m_per_s": 6.27, "resistivity_times_mean_free_path_1e-16_ohm_m2": 32.2, "lowest_plasma_frequency_eV": 2.93, "highest_plasma_frequency_eV": 3.38, "resistivity_times_mean_free_path_along_best_axis_1e-16_ohm_m2": 30.6, "resistivity_times_mean_free_path_along_worst_axis_1e-16_ohm_m2": 33.4, "spin_polarisation_of_current_percent": 100}, "structure": {"cell": {"a": 7.755, "b": 7.715, "c": 5.49, "beta": 134.46}, "sites": [["Sr", "2a", 0, 0, 0], ["Bi", "2a", 0.4357, 0, 0.9472], ["Mn", "4b", 0.0085, 0.2541, 0.5044], ["O", "2a", 0.0188, 0, 0.5384], ["O", "2a", 0.542, 0, 0.4998], ["O", "4b", 0.273, 0.2166, 0.5249], ["O", "4b", 0.2745, 0.2392, 0.0101]], "relaxed_in": "r²SCAN+U (U = 1.7 eV on Mn)", "starting_structure": "a calculated one from the Materials Project"}, "ground_state": {"method": "r²SCAN+U", "program": "dft", "energy_above_hull_meV_per_atom": 10, "magnetic_order": "ferromagnetic"}, "notes_on_the_results": {"notes": ["The plasma frequency is 3.38 eV at 2° from the normal to the ab plane, 3.03 along b and 2.93 at 2° from a, with a root mean square of 3.12.", "The resistivity times λ is 30.6 × 10⁻¹⁶ Ω m² at 4° from the normal to the ab plane, 32.8 along b and 33.4 at 4° from a, with a harmonic mean of 32.2.", "The mean plasma frequency is 3.12 eV for the majority spin and 0.00 eV for the minority spin, which add in squares. In these sums the two spins have 0.11 and 0.00 states per eV and atom. With one relaxation time, the current's spin polarisation is 100%, in favour of the majority spin.", "The remaining notes are on the crystal's structure and ground state.", "The crystal's relaxation began in space group P1 with 20 atoms in the primitive cell, and ended within 0.03 Å of the higher symmetry of space group Cm.", "The crystal comes out as a metal with its U, which suits insulators: a U favours moments, and an order of charges or orbitals that would open a gap can be missed."]}, "run_times": {"this_property": ["r²SCAN+U single point with band energies, 3 runs (10 atoms, 9×9×9 k-mesh, spin-polarised): from 27 s (bands at 365 k-points) to 1.7 min (bands at 320 k-points) on 16 vCPUs, summing to 2.8 min.", "BoltzTraP2, band interpolation and Boltzmann transport, 2 runs (10 atoms, 2 bands): 5 s (365 irreducible k-points) and 5 s (868 irreducible k-points) on 4 vCPUs (AMD EPYC).", "Together these used 45 vCPU-minutes."]}}